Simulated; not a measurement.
{"formula": "MnTiS3", "space_group": "R-3", "property": "electric field gradients and quadrupole couplings", "method": {"name": "r²SCAN", "program": "dft", "known_error": "In our tests on 74 crystals, none a known magnet or with a U, 83 quadrupole couplings lay typically 10% from the measured ones, but small ones can be far off, and in four salts with nearly degenerate d orbitals Fe's Mössbauer splittings were mostly 1.6 to 3 times too large."}, "notes": ["The gradients are for atoms at rest. Vzz is the tensor's principal value of largest size. A coupling is the size of eQVzz/h, for the isotope's tabulated quadrupole moment Q (Stone, IAEA, INDC(NDS)-0833, 2021).", "The gradients are those of the magnetic state, whose order, uneven filling of the orbitals or slight distortion can give a site a gradient or an asymmetry that the structure's symmetry forbids. Where it makes a site's atoms differ, the largest is given. An NQR line leaves out the hyperfine field of that order, which would split it.", "The remaining notes are on the crystal's structure and ground state.", "r²SCAN can choose the wrong magnetic order, or give one to a crystal that really has none."], "caution": "The crystal's structure or ground state is in some doubt; see the notes after the results.", "values": {"sites": {"Mn": {"Vzz_1e21_V_per_m2": -0.119, "asymmetry": 0.0, "Vzz_axis": "along c", "isotope": "55Mn", "quadrupole_coupling_size_MHz": 0.95, "highest_NQR_line_MHz": 0.285}, "Ti": {"Vzz_1e21_V_per_m2": -0.25, "asymmetry": 0.0, "isotope": "49Ti", "quadrupole_coupling_size_MHz": 1.5, "highest_NQR_line_MHz": 0.322}, "S": {"Vzz_1e21_V_per_m2": -3.46, "asymmetry": 0.31, "isotope": "33S", "quadrupole_coupling_size_MHz": 5.8, "highest_NQR_line_MHz": 2.95}}}, "structure": {"cell": {"a": 6.135, "c": 17.016}, "sites": [["Mn", "6c", 0, 0, 0.153], ["Ti", "6c", 0, 0, 0.3417], ["S", "18f", -0.0126, 0.3104, 0.7482]], "relaxed_in": "r²SCAN", "starting_structure": "a calculated one from the Alexandria database"}, "ground_state": {"method": "r²SCAN", "program": "dft", "energy_above_hull_meV_per_atom": 37, "magnetic_order": "antiferromagnetic"}, "notes_on_the_results": {"notes": ["By Löwdin's projections, Mn's d orbitals hold 5.34 electrons, and dxy + dx²−y² − (dxz + dyz)/2 − dz² is −0.02, with z along the axis of Vzz. These counts move charge from anions to cations, so they compare only between sites with like neighbours, and to about 0.03 electron. A positive imbalance makes Vzz more positive, but uneven p orbitals, which aren't counted, often outweigh it.", "The remaining notes are on the crystal's structure and ground state.", "Without a U, the gap in r²SCAN of a compound with moments on an open d shell can be several times too narrow."]}, "run_times": {"this_property": ["r²SCAN single point with electric field gradients (10 atoms, 6×6×6 k-mesh, spin-polarised): 64 s on 4 vCPUs (AMD EPYC).", "r²SCAN single point (10 atoms, 6×6×6 k-mesh, spin-polarised): 58 s on 4 vCPUs (AMD EPYC).", "Together these used 8.1 vCPU-minutes."]}}